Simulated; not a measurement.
{"formula": "RbSrZnF6", "space_group": "Imma", "property": "band gap", "method": {"name": "HSE06, without phonons or spin–orbit coupling", "program": "dft", "known_error": "We have no test on such magnets, and in our tests on 44 magnetic insulators of 3d metals HSE06 missed the measured gap by 0.7 eV on average."}, "notes": ["Coordinates of k are in the reciprocal axes of the conventional cell.", "The remaining notes are on the crystal's structure and ground state.", "r²SCAN can choose the wrong magnetic order, or give one to a crystal that really has none."], "values": {"band_gap_eV": 1.91, "gap_type": "indirect", "valence_top_at": "Γ", "conduction_bottom_at": "zone-boundary point k = (0.5, 0, 0.5)", "least_direct_gap_eV": 1.98, "least_direct_gap_at": "Γ", "sizes_of_the_largest_moments_within_atomic_spheres_μB": {"Zn": 0.3, "F": 0.17}}, "structure": {"cell": {"a": 7.675, "b": 7.781, "c": 9.874}, "sites": [["Rb", "4e", 0, 0.25, 0.5918], ["Sr", "4a", 0, 0, 0], ["Zn", "4c", 0.25, 0.25, 0.25], ["F", "4e", 0, 0.25, 0.1723], ["F", "4e", 0, 0.25, 0.8665], ["F", "16j", 0.2099, 0.0794, 0.3804]], "relaxed_in": "r²SCAN", "starting_structure": "a calculated one from the Alexandria database"}, "ground_state": {"method": "r²SCAN", "program": "dft", "energy_above_hull_meV_per_atom": 25, "band_gap_eV": 0.52, "magnetic_order": "antiferromagnetic"}, "run_times": {"this_property": ["HSE06 single point with band energies (18 atoms, 3×3×3 k-mesh, bands at 6 k-points, spin-polarised): 31 s on 16 vCPUs (Intel Xeon)."]}}